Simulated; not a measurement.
{"formula": "Cd2PdPuO6", "space_group": "C2/m", "property": "band gap", "method": {"name": "HSE06, without phonons or spin–orbit coupling", "program": "dft", "known_error": "We have no test on such magnets, and in our tests on four magnetic dioxides of actinides HSE06 missed the measured gap by 0.3 eV on average."}, "notes": ["Whether the gap is direct is judged in the zone of the magnetic cell, which is twice as large as the crystal's primitive cell and folds its bands.", "Spin–orbit coupling, which is left out, splits a partly filled f shell, and may change this gap markedly.", "The remaining notes are on the crystal's structure and ground state.", "A partly filled 5f shell has several states in r²SCAN, and a calculation can end in one that is up to 0.1 eV per atom above the lowest, with another gap and another ranking of the magnetic orders.", "r²SCAN puts the filled 5f levels of plutonium too high and the empty ones too low, so the real gap may be much wider than r²SCAN's, as it was by 1.5 to 2 eV in our tests of three dioxides.", "r²SCAN can choose the wrong magnetic order, or give one to a crystal that really has none."], "caution": "The crystal's structure or ground state is in some doubt; see the notes after the results.", "values": {"band_gap_eV": 2.02, "gap_type": "indirect, but nearly direct", "least_direct_gap_eV": 2.04, "band_gap_with_spin_orbit_eV": null}, "structure": {"cell": {"a": 10.866, "b": 5.642, "c": 5.098, "beta": 117.09}, "sites": [["Cd", "4i", 0.2426, 0, 0.682], ["Pd", "2a", 0, 0, 0], ["Pu", "2d", 0, 0.5, 0.5], ["O", "4i", 0.329, 0, 0.1593], ["O", "8j", 0.0911, 0.2374, 0.3235]], "relaxed_in": "r²SCAN", "starting_structure": "a calculated one from the Alexandria database"}, "ground_state": {"method": "r²SCAN", "program": "dft", "energy_above_hull_meV_per_atom": 84, "band_gap_eV": 0.87, "band_gap_with_spin_orbit_eV": 0.74, "magnetic_order": "antiferromagnetic"}, "notes_on_the_results": {"notes": ["HSE06 with spin–orbit coupling isn't set up here for magnets. The change that the coupling makes in r²SCAN would leave a gap of 1.89 eV, but what it does to this partly filled shell there needn't hold in HSE06.", "The remaining notes are on the crystal's structure and ground state.", "The ground state's moments on plutonium are the spins alone, without the orbital moments that spin–orbit coupling brings. The real moments on plutonium, and their order, may be quite different, or they may vanish."]}, "run_times": {"this_property": ["HSE06 single point with band energies, 2 runs (20 atoms, 30 k-points, bands at 7 k-points, spin-polarised): 14 to 20 min each on 16 vCPUs (Intel Xeon).", "PBEsol+U single point, 2 runs (20 atoms, 12 k-points, spin-polarised): 64 to 85 s each on 4 vCPUs (Intel Xeon).", "PBEsol+U search for the lowest filling of the orbitals (20 atoms, 12 k-points, spin-polarised, light settings): 3.3 min on 4 vCPUs (Intel Xeon).", "Together these used 9.5 vCPU-hours."]}}